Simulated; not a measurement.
{"formula": "Y2Ag2Se3S", "space_group": "Cm", "property": "refractive index and optical absorption", "method": {"name": "r²SCAN by independent particles, moved to HSE06's gap, without excitons, local fields, phonons or spin–orbit coupling", "program": "dft", "known_error": "In our tests on 54 crystals with direct gaps over 1.2 eV, it missed the refractive index measured below the gap by 3% on average, while Abbe numbers were about a quarter too high, and absorption near the edge was often only half the measured."}, "notes": ["The onsets share the error of HSE06's gap. In our tests on 80 compounds of Cu or Ag, HSE06 missed the measured gap by 0.35 eV on average, and was usually too narrow.", "The remaining notes are on the crystal's structure and ground state.", "r²SCAN puts Cu's and Ag's filled d levels too high, so such a compound's gap is typically 0.6 to 1.1 eV too narrow, and can close."], "caution": "Some of these results are doubtful; see the notes after them.", "structure": {"cell": {"a": 9.388, "b": 9.634, "c": 4.229, "beta": 90.67}, "sites": [["Ag", "4b", 0, 0.249, 0], ["Y", "2a", 0.2373, 0, 0.7561], ["Y", "2a", 0.7524, 0, 0.2], ["Se", "2a", 0.4467, 0, 0.2575], ["Se", "4b", 0.248, 0.2977, 0.7051], ["S", "2a", 0.0462, 0, 0.2429]], "relaxed_in": "r²SCAN", "starting_structure": "a calculated one from the Open Quantum Materials Database"}, "values": {"refractive_index_at_long_wavelengths": 2.7, "electronic_permittivity": 7.28, "refractive_index_at_589_nm": 2.99, "refractive_index_at_589_nm_by_polarisation": {"nearly perpendicular to the ab plane": 2.95, "at 5° from a": 2.99, "along b": 3.02}, "birefringence_at_long_wavelengths": 0.094, "birefringence_at_589_nm": 0.068, "abbe_number": null, "onset_of_direct_absorption_at_1_per_μm_eV": 2.41, "onset_above_band_gap_eV": 0.59, "onset_of_direct_absorption_at_10_per_μm_eV": 3.03, "direct_absorption_at_589_nm_per_μm": 0.048, "efficiency_of_an_ideal_solar_cell_0.5_μm_thick_by_direct_absorption_percent": 10.5}, "ground_state": {"method": "r²SCAN", "program": "dft", "energy_above_hull_meV_per_atom": 11, "magnetic_order": "none"}, "notes_on_the_results": {"notes": ["Every transition is moved up by 0.48 eV, which makes the least direct gap 1.82 eV, as in HSE06. That is also its band gap.", "The transition across r²SCAN's least direct gap, at Γ, is weak: its Kane energy 2|p|²/m is 0.05 eV, as a mean over polarisations. The first transition at that point whose mean Kane energy is 1 eV or more lies 0.58 eV higher.", "Direct absorption that is under 1 per μm, but can still matter in a thick piece, begins at the least direct gap of 1.82 eV.", "Some polarisation reaches 1 per μm at 2.38 eV, and at 2.69 eV all of them do, a spread of 0.31 eV. The first polarisation lies nearly perpendicular to the ab plane and the last along b, 90° apart.", "Up to 9 eV, the mean ε₂, smoothed, has peaks of 10 at 4.1 eV and 7.6 at 7.5 eV.", "Light of 589 nm lies above the direct gap, so the index there is the real part of a complex one, which we haven't tested and which can change fast with the wavelength. The mean index rises by 0.3146 from 656 to 486 nm, for an Abbe number of 6.3, which doesn't count, since the crystal absorbs at or near those wavelengths.", "Sunlight (AM1.5G) offers 19.0 mA/cm² above the band gap of 1.82 eV, of which a film 500 nm thick on a mirror, with no reflection at its front, absorbs 7.6. With only the radiative loss of a perfect absorber with that gap, a film's efficiency would be 10.5%."]}, "run_times": {"this_property": ["HSE06 single point with band energies (8 atoms, 105 k-points, bands at 4 k-points): 78 s on 16 vCPUs (AMD EPYC).", "r²SCAN single point with independent-particle optics, 2 runs (8 atoms, 90 k-points): 22 s (1 k-point for the optics, 23 empty bands) and 6.6 min (46 empty bands) on 4 vCPUs (AMD EPYC).", "Together these used 49 vCPU-minutes."]}}